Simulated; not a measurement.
{"formula": "Cu2GeTe2Se", "space_group": "Imm2", "property": "plasma frequency and Fermi velocity", "method": {"name": "r²SCAN+rVV10", "program": "The DFT code and BoltzTraP2 26.3.1", "known_error": "In our tests on 28 metals, its plasma frequencies missed the measured ones by 13% in the median and were mostly too high, most of all in the magnets Fe and FeSn, at 1.7 and 2.6 times the measured."}, "notes": ["BoltzTraP2 interpolated the bands from 5117 irreducible k-points. The sums over the Fermi surface are at 300 K, without spin–orbit coupling. The plasma frequency is Drude's, unscreened. All electrons are taken to have one mean free path λ, which isn't calculated. Correlations that make electrons heavier are left out.", "The remaining notes are on the crystal's structure and ground state.", "r²SCAN+rVV10 puts Cu's and Ag's filled d levels too high, so such a compound's gap is typically 0.6 to 1.1 eV too narrow, and can close."], "values": {"plasma_frequency_eV": 1.82, "rms_fermi_velocity_1e5_m_per_s": 4.0, "resistivity_times_mean_free_path_1e-16_ohm_m2": 63.3, "lowest_plasma_frequency_eV": 1.56, "highest_plasma_frequency_eV": 2.21, "resistivity_times_mean_free_path_along_best_axis_1e-16_ohm_m2": 49.2, "resistivity_times_mean_free_path_along_worst_axis_1e-16_ohm_m2": 74.1}, "structure": {"cell": {"a": 4.221, "b": 12.36, "c": 5.664}, "sites": [["Cu", "4d", 0, 0.3411, 0], ["Ge", "2a", 0, 0, 0.013], ["Te", "4d", 0, 0.1711, 0.7449], ["Se", "2b", 0, 0.5, 0.7599]], "relaxed_in": "r²SCAN+rVV10", "starting_structure": "a calculated one from the Open Quantum Materials Database"}, "ground_state": {"method": "r²SCAN+rVV10", "program": "dft", "energy_above_hull_meV_per_atom": 30, "magnetic_order": "none"}, "notes_on_the_results": {"notes": ["The plasma frequency is 2.21 eV along a, 1.63 along b and 1.56 along c, with a root mean square of 1.82.", "The resistivity times λ is 49.2 × 10⁻¹⁶ Ω m² along a, 73.6 along b and 74.1 along c, with a harmonic mean of 63.3."]}, "run_times": {"this_property": ["r²SCAN+rVV10 single point with band energies (6 atoms, 320 k-points, bands at 93 k-points): 23 s on 4 vCPUs (AMD EPYC).", "r²SCAN+rVV10 single point with band energies, 10 runs (6 atoms, 320 k-points): from 13 s (bands at 249 k-points) to 47 s (bands at 1,706 k-points) on 16 vCPUs (AMD EPYC), summing to 4.3 min.", "BoltzTraP2, band interpolation and Boltzmann transport, 4 runs (6 atoms, 3 bands): from 3 s (93 irreducible k-points) to 15 s (1,734 irreducible k-points) on 4 vCPUs (Intel Xeon), summing to 25 s.", "BoltzTraP2, band interpolation and Boltzmann transport (6 atoms, 3 bands, 5,117 irreducible k-points): 1.8 min on 32 vCPUs (Intel Xeon).", "Together these used 2.2 vCPU-hours."]}}